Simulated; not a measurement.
{"formula": "K3BiOs2O9", "space_group": "P-3m1", "property": "electric field gradients and quadrupole couplings", "method": {"name": "r²SCAN", "program": "dft", "known_error": "These runs use the DFT code's usual PAW data, as the ground state did."}, "notes": ["Spin–orbit coupling is left out, which can move the gradients at and beside Bi and Os. In our tests it moved some heavy elements' by next to nothing, and Bi's in Bi₂Se₃ by over half.", "We haven't compared a gradient at Os with measurement, so the known error doesn't cover it.", "The gradients are those of the magnetic state, whose order, uneven filling of the orbitals or slight distortion can give a site a gradient or an asymmetry that the structure's symmetry forbids. Where it makes a site's atoms differ, the largest is given. An NQR line leaves out the hyperfine field of that order, which would split it.", "The gradient at Os depends on how its open d shell is filled, which spin–orbit coupling, left out here, can change. In our tests on four salts of Fe with nearly degenerate d orbitals, the splittings were mostly 1.6 to 3 times too large.", "The remaining notes are on the crystal's structure and ground state.", "Without a U, r²SCAN can turn an insulating oxide or halide with moments into a metal.", "The magnetic orders were compared without spin–orbit coupling, which is strong on Os, and can change which is lowest.", "r²SCAN can give a metal moments that are too large, or that the real one lacks, and can choose the wrong order."], "values": {"sites": {"K1": {"Vzz_1e21_V_per_m2": -0.76, "asymmetry": 0.0, "isotope": "39K", "quadrupole_coupling_size_MHz": 1.11, "highest_NQR_line_MHz": 0.557}, "K2": {"Vzz_1e21_V_per_m2": 0.53, "asymmetry": 0.0, "isotope": "39K", "quadrupole_coupling_size_MHz": 0.774, "highest_NQR_line_MHz": 0.387}, "Bi": {"Vzz_1e21_V_per_m2": -2.38, "asymmetry": 0.0, "Vzz_axis": "along c", "isotope": "209Bi", "quadrupole_coupling_size_MHz": 24.3, "highest_NQR_line_MHz": 4.06}, "Os": {"Vzz_1e21_V_per_m2": -3.52, "asymmetry": 0.0, "isotope": "189Os", "quadrupole_coupling_size_MHz": 73.1, "highest_NQR_line_MHz": 36.5}, "O1": {"Vzz_1e21_V_per_m2": 6.53, "asymmetry": 0.0, "isotope": "17O", "quadrupole_coupling_size_MHz": 4.04, "highest_NQR_line_MHz": 1.21}, "O2": {"Vzz_1e21_V_per_m2": 8.53, "asymmetry": 0.04, "isotope": "17O", "quadrupole_coupling_size_MHz": 5.28, "highest_NQR_line_MHz": 1.58}}}, "structure": {"cell": {"a": 5.722, "c": 7.176}, "sites": [["K", "1a", 0, 0, 0], ["K", "2d", "1/3", "2/3", 0.3337], ["Bi", "1b", 0, 0, 0.5], ["Os", "2d", "1/3", "2/3", 0.852], ["O", "3e", 0.5, 0, 0], ["O", "6i", 0.1803, 0.8197, 0.6991]], "relaxed_in": "r²SCAN", "starting_structure": "a calculated one from the Alexandria database"}, "ground_state": {"method": "r²SCAN", "program": "dft", "energy_above_hull_meV_per_atom": 57, "magnetic_order": "antiferromagnetic"}, "notes_on_the_results": {"notes": ["The gradients are for atoms at rest. Vzz is the tensor's principal value of largest size. A coupling is the size of eQVzz/h, for the isotope's tabulated quadrupole moment Q (Stone, IAEA, INDC(NDS)-0833, 2021, and for Bi arXiv:2503.19488). A site's number counts its element's sites in the structure's order.", "By Löwdin's projections in the DFT code, Bi's p orbital along the axis of Vzz holds 0.52 electrons, and the two across it 0.52 each on average. These counts move charge from anions to cations, so they compare only between sites with like neighbours, and to about 0.03 electron. In our tests an imbalance of under 0.2 electron followed the gradient poorly.", "At K1, K2, Os, O1 and O2, a coarser mesh of k-points may change the gradient by up to a quarter, or by 0.04 × 10²¹ V/m² where it is small."]}, "run_times": {"this_property": ["r²SCAN single point with electric field gradients (30 atoms, 243 k-points, spin-polarised): 72 s on 16 vCPUs (Intel Xeon).", "r²SCAN single point with electric field gradients on a coarser k-mesh as a check (30 atoms, 144 k-points, spin-polarised): 79 s on 4 vCPUs (Intel Xeon).", "r²SCAN single point (30 atoms, 243 k-points, spin-polarised): 51 s on 16 vCPUs (Intel Xeon).", "Together these used 38 vCPU-minutes."]}}